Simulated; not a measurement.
{"formula": "Cr2Ti2O7", "space_group": "C2/m", "property": "effective masses", "method": {"name": "r²SCAN+U without spin–orbit coupling or phonons, as the bare bands' conductivity masses, averaged over each edge's carriers at 300 K", "program": "The DFT code and BoltzTraP2 26.3.1"}, "notes": ["A carrier's mass is the harmonic mean over directions.", "The distance to the next band is the least at one k-point, among the states within 0.1 eV of the edge.", "The moments are held in their order, which a real crystal may have lost at 300 K. Another order, even of nearly the same energy, can halve or double a heavy mass.", "These masses can depend strongly on the U, and with the same U two codes differed by a quarter in one of our tests. Real carriers in such a crystal may hop as small polarons, which are left out.", "Coordinates of k are in the reciprocal axes of the conventional cell.", "The remaining notes are on the crystal's structure and ground state.", "In our tests on oxides, the gap in r²SCAN with a U missed measured ones by 0.5 eV on average, and was about as often too wide as too narrow.", "r²SCAN+U can choose the wrong magnetic order, or give one to a crystal that really has none."], "caution": "Some of these results are doubtful; see the notes after them.", "values": {"electron_mass_mₑ": 2.2, "electron_masses_by_direction_mₑ": {"at 2° from [101]": 1.3, "at 8° from [10−1]": 2.2, "along b": 7.2}, "electron_density_of_states_mass_mₑ": 2.6, "effective_density_of_conduction_states_at_300_K_per_cm3": 1e+20, "conduction_bottom_at": "zone-boundary point k = (0, 0, 0.5)", "distance_to_the_next_conduction_band_of_its_spin_eV": 0.35, "hole_mass_mₑ": 3.1, "hole_masses_by_direction_mₑ": {"along b": 1.5, "at 4° from a": 3.8, "at 4° from the normal to the ab plane": 25}, "hole_density_of_states_mass_mₑ": 3.9, "effective_density_of_valence_states_at_300_K_per_cm3": 1.9e+20, "valence_top_at": "zone-boundary point k = (0, 1, 0)", "distance_to_the_next_valence_band_of_its_spin_eV": 0.1}, "structure": {"cell": {"a": 6.082, "b": 8.66, "c": 5.115, "beta": 98.73}, "sites": [["Cr", "4g", 0, 0.3182, 0], ["Ti", "4i", 0.2586, 0, 0.3872], ["O", "2c", 0, 0, 0.5], ["O", "4i", 0.4232, 0, 0.7428], ["O", "8j", 0.2283, 0.1779, 0.1932]], "relaxed_in": "r²SCAN+U (U = 1 eV on Cr and 1.4 eV on Ti)", "starting_structure": "a calculated one from the Alexandria database"}, "ground_state": {"method": "r²SCAN+U", "program": "dft", "energy_above_hull_meV_per_atom": 152, "magnetic_order": "antiferromagnetic"}, "notes_on_the_results": {"notes": ["The remaining notes are on the crystal's structure and ground state.", "In rougher runs, whose k-points may differ, another magnetic order lies only 1.7 meV per Cr above the one that is given, and has a gap in r²SCAN+U that is about 0.3 eV narrower."], "on_the_method": {"known_error": "We have no test on magnets or on bands as narrow as its holes', whose masses depend strongly on the functional and the U, and whose real carriers often hop as small polarons."}}, "run_times": {"this_property": ["r²SCAN+U single point with band energies, 5 runs (11 atoms, 288 k-points, spin-polarised): from 40 s (bands at 116 k-points) to 84 s (bands at 290 k-points) on 16 vCPUs (Intel Xeon), summing to 4.9 min.", "BoltzTraP2, band interpolation and Boltzmann transport (11 atoms, 10 bands, 625 irreducible k-points): 13 s on 4 vCPUs (AMD EPYC).", "Together these used 79 vCPU-minutes."]}}